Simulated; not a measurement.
{"formula": "RbFeP3O9", "space_group": "P1", "property": "relaxed structure and formation energy", "method": {"name": "r²SCAN+U (U = 2.5 eV on Fe)", "program": "dft", "known_error": "On oxides and halides with a U in our tests, it missed measured formation enthalpies by 0.03 eV per atom and volumes by 1% on average. Its competing phases and elements may have used any of our builds. Put on one zero, their energies agreed within 0.13 meV per atom in nine of ten, but about one magnetic run in fifty ended in another state."}, "notes": ["A learned potential took the relaxation's first steps, and DFT finished it. No distortion of lower symmetry was looked for, except any that an order of spins or orbitals brings, so the crystal may be unstable against one.", "The hull is built from a list of measured and predicted phases of these elements, in the same method. Most of those were relaxed by a learned potential and then loosely by DFT, which in a few left the potential's cell as it was.", "The energies of the metals with a U, and of O₂, F₂ and Cl₂, each have a shift that is fitted to measured formation enthalpies.", "A label such as P1 counts that element's sites, in the structure's order.", "The formation energy is relative to bcc Rb, Fe's fitted energy, black P (measured enthalpies usually start from red P or else from white P, which lies higher) and O₂'s fitted energy.", "Our list of phases has no other structure of this formula, so none was compared.", "Its gap is called direct or indirect in the zone of the magnetic cell, which is twice as large as the crystal's primitive cell and folds its bands.", "In our tests on oxides, the gap in r²SCAN with a U missed measured ones by 0.5 eV on average, and was about as often too wide as too narrow.", "r²SCAN+U can choose the wrong magnetic order, or give one to a crystal that really has none.", "With a U, an order of the d orbitals can distort a crystal far more than it really does."], "caution": "Some of these results are doubtful; see the notes after them.", "values": {"formation_energy_eV_per_atom": -2.391, "energy_above_hull_meV_per_atom": 0, "band_gap_eV": 3.4, "gap_is_direct": true, "least_direct_gap_eV": 3.4, "density_g_per_cm3": 2.81, "volume_Å3_per_atom": 15.98, "magnetic_order": "antiferromagnetic", "kind_of_order_is_decided_in_this_method": true, "net_moment_μB_per_formula_unit": 0.0, "dimensions_of_bonding": 3, "is_polar": true, "nearest_neighbours_Å": {"P–O": 1.48, "Fe–O": 2.1, "Rb–O": 2.86}, "neighbours": {"Rb": "9 O at 2.86 to 3.23 Å", "Fe": "6 O at 2.10 to 2.15 Å [FeO₆ octahedron]", "P1, P2 and P3": "4 O at 1.48 to 1.62 Å", "O1, O3 and O8": "2 P at 1.60 to 1.62 Å (131 to 132° apart) and 1 Rb at 3.22 to 3.23 Å", "O2, O4, O5, O6, O7 and O9": "1 P at 1.48 to 1.49 Å, 1 Fe at 2.10 to 2.15 Å (P–O–Fe 133 to 135°) and 1 Rb at 2.86 to 2.97 Å"}, "shortest_distances_of_other_pairs_Å": {"Rb–Fe": 3.51}, "lowest_mixture_of_other_formulas": [{"formula": "FeP2O6", "space_group": "C2/c", "share_of_atoms": 0.643, "formation_energy_eV_per_atom": -2.291, "structure_is_from": "the Materials Project"}, {"formula": "RbPO3", "space_group": "P2_1/c", "share_of_atoms": 0.357, "formation_energy_eV_per_atom": -2.535, "structure_is_from": "the Materials Project"}], "energy_above_that_mixture_meV_per_atom": -12}, "structure": {"cell": {"a": 6.458, "b": 6.468, "c": 6.502, "alpha": 107.32, "beta": 107.39, "gamma": 107.46}, "sites": [["Rb", "1a", 0, 0, 0], ["Fe", "1a", 0.5057, 0.5053, 0.5075], ["P", "1a", 0.3997, 0.9854, 0.5443], ["P", "1a", 0.5429, 0.4014, 0.9858], ["P", "1a", 0.9835, 0.5427, 0.4009], ["O", "1a", 0.1251, 0.7904, 0.3913], ["O", "1a", 0.1435, 0.4212, 0.4433], ["O", "1a", 0.3889, 0.1283, 0.7889], ["O", "1a", 0.4166, 0.4402, 0.1404], ["O", "1a", 0.4416, 0.1421, 0.4199], ["O", "1a", 0.5599, 0.8663, 0.5986], ["O", "1a", 0.6025, 0.5646, 0.8716], ["O", "1a", 0.7884, 0.3878, 0.1292], ["O", "1a", 0.865, 0.5948, 0.5616]], "relaxed_in": "r²SCAN+U (U = 2.5 eV on Fe)", "before_relaxation": {"source": "a guess, made by putting other elements into another crystal's structure, and relaxing or resizing it with learned potentials", "space_group": "R3", "cell": {"a": 10.5, "c": 7.143}, "sites": [["Rb", "3a", 0, 0, 0], ["Fe", "3a", 0, 0, 0.4922], ["P", "9b", 0.098, 0.7569, 0.3517], ["O", "9b", 0.0386, 0.6835, 0.5527], ["O", "9b", 0.0816, 0.8885, 0.3287], ["O", "9b", 0.1917, 0.0899, 0.6605]]}}, "notes_on_the_results": {"notes": ["The lowest orders that were compared lie within 1 meV per magnetic atom of each other, so in this method the crystal would order only below about 10 K, if at all, unless other pairs of spins couple more strongly.", "The crystal's structure is within 0.1 Å of space group R3.", "The crystal's relaxation began in space group R3 with 14 atoms in the primitive cell, and didn't keep that symmetry.", "Through its 6 O, Fe shares corners with 6 P. Through its 4 O, each P shares corners with 2 Fe and 2 P (P–O–P 131 to 132°). That count leaves out Rb.", "Occupations of the d shells' natural orbitals, out of 1 for each spin, with U = 2.5 eV on Fe: Fe, majority 1.00 × 3, 0.99 × 2 and minority 0.99, 0.09, 0.08, 0.03 × 2.", "The electrons with a U may settle in several states, and this is the lowest that a search found in this cell. The orbitals with a U have less symmetry than the starting structure, and the atoms were free to follow."]}, "run_times": {"relaxation_and_ground_state": ["The learned potential PET-OMat, first guess at the structure, which DFT may not use (14 atoms): 9 s on 4 vCPUs (AMD EPYC).", "r²SCAN+U single point, 14 runs (14 atoms): from 6 s (3×3×3 k-mesh, light settings) to 67 s (48 k-points, spin-polarised) on 4 vCPUs, summing to 6.5 min.", "r²SCAN+U single point, 10 runs (28 atoms, spin-polarised): from 8 s (18 k-points, light settings) to 1.7 min (108 k-points) on 16 vCPUs, summing to 3.8 min.", "r²SCAN+U search for the lowest filling of the orbitals, 3 runs (spin-polarised, light settings): from 74 s (28 atoms, 8 k-points) to 3.4 min (14 atoms, 18 k-points) on 4 vCPUs, summing to 6.3 min.", "r²SCAN+U relaxation, 5 runs (14 atoms, spin-polarised): from 34 s (48 k-points, 10 steps) to 86 s (48 k-points, 7 steps) on 16 vCPUs, summing to 4.8 min.", "r²SCAN+U single point with band energies, 2 runs (28 atoms, 108 k-points, spin-polarised): 83 s (bands at 29 k-points) and 1.8 min (bands at 86 k-points) on 16 vCPUs.", "Together these used 4.0 vCPU-hours."]}}